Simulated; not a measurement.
{"material": "amorphous Si₆₇P₂₀Zr₁₃ oxide", "nominal_atomic_percent": {"O": 67.74, "P": 6.45, "Si": 21.61, "Zr": 4.19}, "how_its_cells_were_made": "The learned potential PET-MAD-S 1.6 cooled 6 melts of about 99 atoms (starting temperature 4000 to 4500 K) at 88 to 99 K/ps, with its pressure corrected to DFT's, to 45% of their starting temperature, and then to 300 K in a few ps. VASP, in r²SCAN+rVV10 without spin, then relaxed each glass's atoms and volume at 0 K. Springs kept the hot anions from pairing. So fast a quench leaves more disorder than a real glass has, and the composition may really crystallise or unmix.", "cell": "Number 1 of 6. One cell's values scatter about the glass's.", "atoms_in_the_cell": {"O": 67, "P": 6, "Si": 22, "Zr": 4}, "structure": {"method": "A learned potential's quench, last relaxed in r²SCAN+rVV10 by our DFT code.", "cubic_cell_side_angstrom": 11.208, "positions_angstrom": {"O": [[5.13, 4.9, 7.07], [7.19, 1.22, 2.64], [9.73, 4.6, 2.21], [0.87, 10.34, 9.43], [2.49, 6.94, 3.1], [8.81, 8.21, 0.6], [3.59, 5.77, 5.16], [6.48, 10.81, 10.16], [4.8, 9.27, 5.93], [8.67, 7.06, 3.13], [0.67, 7.1, 9.35], [2.47, 4.79, 7.35], [9.61, 3.11, 7.56], [2.23, 1.1, 10.48], [2.26, 5.93, 0.67], [10.46, 5.79, 10.92], [2.29, 0.48, 7.81], [8.29, 10.73, 0.75], [4.74, 0.34, 8.44], [9.04, 1.51, 9.56], [9.6, 2.01, 2.88], [0.68, 3.07, 2.59], [7.12, 5.89, 1.07], [5.28, 2.92, 4.43], [8.65, 4.07, 9.81], [2.6, 10.08, 4.71], [7.82, 2.76, 4.48], [4.14, 1.85, 6.41], [9.77, 9.41, 2.93], [6.58, 4.03, 2.7], [2.94, 4.37, 3.02], [4.45, 6.85, 10.98], [5.54, 8.5, 1.15], [4.74, 0.3, 4.45], [7.59, 2.49, 0.33], [2.8, 3.67, 10.79], [0.26, 1.69, 8.79], [4.77, 1.7, 11.14], [0.36, 8.93, 4.88], [10.65, 9.87, 0.57], [8.52, 8.96, 5.13], [7.11, 9.23, 2.93], [8.69, 0.43, 4.55], [6.38, 7.13, 6.5], [9.69, 0.45, 7.19], [3.25, 2.72, 8.6], [9.17, 9.59, 9.82], [7.78, 5.05, 7.45], [1.09, 10.09, 2.74], [2.81, 8.5, 0.98], [10.42, 9.0, 7.22], [6.75, 4.89, 5.05], [5.42, 10.84, 1.84], [3.9, 7.22, 7.3], [2.75, 2.09, 4.17], [2.88, 2.06, 1.63], [0.4, 0.14, 4.85], [4.67, 9.09, 3.39], [4.79, 4.59, 0.75], [10.23, 2.75, 0.42], [0.94, 4.56, 9.4], [4.19, 9.53, 10.24], [3.57, 5.35, 9.42], [0.41, 7.72, 1.72], [4.98, 6.04, 2.91], [10.13, 5.63, 8.42], [5.73, 9.03, 8.27]], "P": [[9.1, 9.64, 0.14], [1.11, 10.11, 4.33], [5.73, 9.46, 2.32], [8.33, 1.47, 3.56], [11.19, 5.75, 9.59], [6.59, 3.65, 4.16]], "Si": [[10.39, 3.16, 1.99], [4.2, 8.36, 0.14], [8.9, 2.69, 10.67], [1.99, 7.23, 1.58], [3.5, 5.77, 3.57], [5.2, 8.15, 7.03], [5.29, 10.26, 9.26], [3.64, 1.36, 7.85], [3.63, 5.37, 11.06], [9.01, 4.43, 8.28], [3.69, 5.66, 6.79], [1.4, 0.62, 9.18], [3.22, 2.14, 0.05], [4.16, 1.76, 4.84], [2.56, 4.18, 8.95], [2.27, 2.91, 2.83], [9.95, 1.64, 8.21], [11.09, 9.24, 2.01], [6.52, 5.52, 6.59], [4.21, 10.0, 4.66], [8.51, 8.59, 3.58], [5.84, 5.23, 1.77]], "Zr": [[6.49, 0.85, 0.51], [9.03, 6.25, 1.34], [10.9, 8.89, 9.01], [9.93, 10.27, 5.75]]}}, "density": {"method": "The volume that VASP's r²SCAN+rVV10 gave after the learned potential's quench.", "known_error": "It was 4% from the measured density (root mean square) in 45 oxide glasses and dense films.", "g_per_cm3": 2.64}, "thermal_conductivity": {"method": "Calculated by the harmonic theory of Allen and Feldman, in r²SCAN+rVV10 without spin, by our plane-wave PAW DFT code. That relaxed the cell's atoms again at its volume, to 0.003 eV/Å, and found its force constants by perturbation theory, at 500 eV and Γ. They were interpolated to 4×4×4 wavevectors, with the long-ranged forces of the Born charges. A mode's diffusivity sums its couplings to the others by the heat flux, and we gave that sum's delta function a Gaussian's standard deviation of 1.5 meV, which is four spacings of the lower half of the modes. The modes have Bose–Einstein statistics, and the structure is frozen at every temperature. Anharmonicity, the long free paths of sound waves, any electrons' heat and a film's interfaces are left out.", "known_error": "It usually reads low, and it failed its check on films. For about 55 bulk oxide glasses at room temperature, it gave a median 0.8 of the measured value, and 0.65 to 1.1 for eight in ten. About a quarter of those were measured as diffusivities, which we multiplied by our own heat capacities. For 19 oxide and nitride films the median was 0.8 too, but that range was 0.5 to 1.6, and it predicted the changes between one laboratory's films no better than assuming none. In–Zn and In–Ga–Zn oxides read 0.45 to 0.75, and no oxide of Hf or Zr could be checked. Other temperatures are nearly unchecked, and the cold values can be much lower still, as Si₃N₄'s was at 100 K.", "at_300_k_w_per_m_k": 0.814, "along_x_y_and_z_at_300_k_w_per_m_k": [0.805, 0.775, 0.863], "by_temperature_w_per_m_k": {"100 K": 0.429, "150 K": 0.579, "200 K": 0.682, "250 K": 0.757, "300 K": 0.814, "400 K": 0.895, "500 K": 0.948, "600 K": 0.983}}, "dielectric_response": {"method": "Perturbation theory in r²SCAN+rVV10 by our DFT code, on a shifted 2×2×2 mesh, with the ions' part from the harmonic modes at Γ. One soft mode can dominate that part in a cell.", "known_error": "These weren't themselves checked against measurements. In 356 oxide cells both constants were a median 2% above those of a method in VASP, whose static constant erred by about 25% against measured oxides. That one was 1.6 to 1.8 times too high for five of nine films with much La or Zr, and only 0.4 to 0.6 of the four highest measured constants, those of Nb₂O₅, SrTa₂O₆, LaLuO₃ and a bismuth borate.", "electronic_dielectric_constant": 2.42, "static_dielectric_constant": 5.18, "mean_born_charges_e": {"O": -1.71, "P": 3.66, "Si": 3.39, "Zr": 4.54}}, "run_times": ["r²SCAN+rVV10 relaxation, perturbation theory with a field and Allen–Feldman sums in our DFT code (99 atoms): 322 s on 16 vCPUs (AMD EPYC)."]}